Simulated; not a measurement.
{"formula": "Nd2B6O10(OH)4·H2O", "space_group": "C2/c", "property": "electric field gradients and quadrupole couplings", "method": {"name": "r²SCAN+rVV10", "program": "our DFT code", "known_error": "In our tests on 74 crystals, 83 quadrupole couplings of various elements lay typically 10% from the measured ones, and within 25% four times in five, though small ones can be far off."}, "notes": ["The gradients are for atoms at rest. Vzz is the tensor's principal value of largest size. A coupling is the size of eQVzz/h, for the isotope's tabulated quadrupole moment Q (Stone, IAEA, INDC(NDS)-0833, 2021). A site's number counts its element's sites in the structure's order.", "Our tests had no ²H. Where water or a CH₃, NH₃ or NH₄ group turns, a measured coupling is an average, and can be far smaller.", "Any hyperfine field from the 4f moments of Nd is left out.", "The remaining notes are on the crystal's structure and ground state.", "Nd is calculated as trivalent, with its 4f electrons held in the core, so their moment and levels are left out. Its PAW file is pslibrary's, regenerated with an added f projector that was set by agreement with VASP.", "The gap in r²SCAN+rVV10 is usually too narrow, but the 4f levels that are left out, above all Pr's and Tb's, can really lie inside a wide gap, and make the real one narrower still."], "caution": "Some of these results are doubtful; see the notes after them.", "structure": {"cell": {"a": 21.616, "b": 4.358, "c": 12.106, "beta": 108.42}, "sites": [["Nd", "8f", 0.2022, 0.0609, 0.3327], ["H", "8f", 0.0145, 0.3388, 0.9305], ["H", "8f", 0.0059, 0.0823, 0.1908], ["H", "8f", 0.0742, 0.3881, 0.3016], ["B", "8f", 0.0779, 0.2469, 0.5816], ["B", "8f", 0.1372, 0.4791, 0.9618], ["B", "8f", 0.1817, 0.0286, 0.5753], ["O", "4e", 0, 0.2246, 0.25], ["O", "8f", 0.0228, 0.2067, 0.6115], ["O", "8f", 0.0804, 0.4611, 0.5007], ["O", "8f", 0.1208, 0.4447, 0.3361], ["O", "8f", 0.131, 0.0647, 0.6355], ["O", "8f", 0.1574, 0.1628, 0.9727], ["O", "8f", 0.193, 0.3318, 0.5287], ["O", "8f", 0.2418, 0.0657, 0.1619]], "relaxed_in": "r²SCAN+rVV10", "starting_structure": "a measured one from the Crystallography Open Database"}, "values": {"sites": {"Nd": {"Vzz_1e21_V_per_m2": null}, "H1": {"Vzz_1e21_V_per_m2": 2.99, "asymmetry": 0.11, "isotope": "2H", "quadrupole_coupling_size_MHz": 0.207, "highest_NQR_line_MHz": 0.161}, "H2": {"Vzz_1e21_V_per_m2": 3.19, "asymmetry": 0.09, "isotope": "2H", "quadrupole_coupling_size_MHz": 0.22, "highest_NQR_line_MHz": 0.17}, "H3": {"Vzz_1e21_V_per_m2": 2.96, "asymmetry": 0.11, "isotope": "2H", "quadrupole_coupling_size_MHz": 0.204, "highest_NQR_line_MHz": 0.159}, "B1": {"Vzz_1e21_V_per_m2": 2.5, "asymmetry": 0.16, "Vzz_axis": "at 89° to its shortest bond (to O)", "isotope": "11B", "quadrupole_coupling_size_MHz": 2.45, "highest_NQR_line_MHz": 1.23}, "B2": {"Vzz_1e21_V_per_m2": -0.31, "asymmetry": 0.97, "isotope": "11B", "quadrupole_coupling_size_MHz": 0.308, "highest_NQR_line_MHz": 0.177}, "B3": {"Vzz_1e21_V_per_m2": 0.55, "asymmetry": 0.98, "isotope": "11B", "quadrupole_coupling_size_MHz": 0.54, "highest_NQR_line_MHz": 0.311}, "O1": {"Vzz_1e21_V_per_m2": -10.8, "asymmetry": 0.93, "isotope": "17O", "quadrupole_coupling_size_MHz": 6.68, "highest_NQR_line_MHz": 1.79}, "O2": {"Vzz_1e21_V_per_m2": 9.79, "asymmetry": 0.5, "isotope": "17O", "quadrupole_coupling_size_MHz": 6.06, "highest_NQR_line_MHz": 1.74}, "O3": {"Vzz_1e21_V_per_m2": 8.48, "asymmetry": 0.23, "isotope": "17O", "quadrupole_coupling_size_MHz": 5.25, "highest_NQR_line_MHz": 1.56}, "O4": {"Vzz_1e21_V_per_m2": 9.88, "asymmetry": 0.86, "isotope": "17O", "quadrupole_coupling_size_MHz": 6.11, "highest_NQR_line_MHz": 1.65}, "O5": {"Vzz_1e21_V_per_m2": 7.49, "asymmetry": 0.69, "isotope": "17O", "quadrupole_coupling_size_MHz": 4.64, "highest_NQR_line_MHz": 1.29}, "O6": {"Vzz_1e21_V_per_m2": 8.65, "asymmetry": 0.61, "isotope": "17O", "quadrupole_coupling_size_MHz": 5.35, "highest_NQR_line_MHz": 1.51}, "O7": {"Vzz_1e21_V_per_m2": 7.43, "asymmetry": 0.61, "isotope": "17O", "quadrupole_coupling_size_MHz": 4.6, "highest_NQR_line_MHz": 1.3}, "O8": {"Vzz_1e21_V_per_m2": 5.62, "asymmetry": 0.21, "isotope": "17O", "quadrupole_coupling_size_MHz": 3.48, "highest_NQR_line_MHz": 1.03}}}, "ground_state": {"method": "r²SCAN+rVV10", "program": "our DFT code", "energy_above_hull_meV_per_atom": 0, "magnetic_order_without_4f_moments": "none"}, "notes_on_the_results": {"notes": ["In 10²¹ V/m², Vzz comes out as −7.9 (asymmetry 0.67) at Nd. That isn't given as a value, since the 4f electrons are frozen as a round shell, which leaves out their own gradient.", "By Löwdin's projections, B1's p orbital along the axis of Vzz holds 0.52 electrons, and the two across it 0.61 each on average; B2's p orbital along the axis of Vzz holds 0.60 electrons, and the two across it 0.58 each on average; B3's p orbital along the axis of Vzz holds 0.58 electrons, and the two across it 0.60 each on average. These counts move charge from anions to cations, so they compare only between sites with like neighbours, and to about 0.03 electron. In our tests an imbalance of under 0.2 electron followed the gradient poorly.", "Where the asymmetry is near 1, Vzz's sign and axis say little."]}, "run_times": {"this_property": ["Our DFT code, r²SCAN+rVV10 single point with electric field gradients (58 atoms, 81 k-points): 24 s on 16 vCPUs (AMD EPYC).", "Our DFT code, r²SCAN+rVV10 single point (58 atoms, 81 k-points): 38 s on 16 vCPUs (AMD EPYC).", "Together these used 17 vCPU-minutes."]}}